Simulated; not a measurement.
{"formula": "Fe3B", "space_group": "Pnma", "property": "vacancy", "of": {"defect": "Fe vacancy", "site": ["Fe", "8d", 0.1761, 0.0552, 0.6459], "charge": 0}, "method": {"name": "r²SCAN supercell, relaxed in a fixed cell", "program": "dft", "known_error": "In 25 pure metals the vacancy's energy was 0.3 eV from the measured one on average and up to 1.1 eV off; no alloy or metallic compound was checked, and of magnetic compounds only two oxides, whose O vacancies were 0.3 and 0.9 eV too high."}, "notes": ["It is in a ferromagnetic supercell of 96 atoms that repeats every 9.7 Å.", "An element's sites are numbered in the order in which the structure lists them.", "The remaining notes are on the crystal's structure and ground state.", "r²SCAN puts the magnetic metals Cr, Fe and Co too low in energy beside many of their compounds, so one that has been made can seem unstable, most of all where that element is among its competing phases.", "r²SCAN can give a metal moments that are too large, or that the real one lacks, and can choose the wrong order."], "caution": "Some of these results are doubtful; see the notes after them.", "values": {"formation_energy_with_its_atom_put_in_its_element_eV": 1.92, "the_same_with_no_atom_moved_eV": 2.19, "element_as": "ferromagnetic bcc Fe (space group Im-3m)", "change_of_net_moment_muB": -2.7}, "structure": {"cell": {"a": 5.491, "b": 6.702, "c": 4.322}, "sites": [["Fe", "4c", 0.0196, 0.25, 0.1088], ["Fe", "8d", 0.1761, 0.0552, 0.6459], ["B", "4c", 0.386, 0.25, 0.9209]], "relaxed_in": "r²SCAN", "starting_structure": "a calculated one from the Materials Project"}, "ground_state": {"method": "r²SCAN", "program": "dft", "energy_above_hull_meV_per_atom": 21, "magnetic_order": "ferromagnetic"}, "notes_on_the_results": {"notes": ["Of the sites that DFT relaxed, the cheapest is Fe2.", "Relaxing moves the nearest atoms: 3 B by between 0.04 Å inwards and 0.09 Å outwards; 3 Fe by 0.11 Å inwards on average.", "A learned potential (PET-OMat) gave DFT its first guesses, and found no other low minimum by pushing the atoms around this vacancy. Also relaxed: Fe1, 0.42 eV higher (its largest move is B's 0.09 Å). That comparison is only on the relaxation's coarser k-points.", "The crystal lies above a mixture that has elemental Fe, so Fe's chemical potential in it may be above the element's, which would raise the energy by as much."]}, "run_times": {"this_property": ["The learned potential PET-OMat, relaxations of a supercell with a vacancy (95 atoms, 2 defect positions): 35 s on 16 vCPUs (AMD EPYC).", "r²SCAN relaxation in a fixed cell, 3 runs (16 k-points, spin-polarised, 4 steps): from 3.5 min to 5.0 min (both of those: 95 atoms) on 16 vCPUs (AMD EPYC), summing to 13 min.", "r²SCAN single point, 3 runs (spin-polarised): from 2.2 min to 3.0 min (both of those: 95 atoms, 16 k-points) on 16 vCPUs (AMD EPYC), summing to 8.0 min.", "r²SCAN single point (16 atoms, 96 k-points, spin-polarised): 20 s on 4 vCPUs (AMD EPYC 9R45).", "r²SCAN single point (95 atoms, 168 k-points, spin-polarised): 26 min on 32 vCPUs (Intel Xeon).", "Together these used 19 vCPU-hours.", "Its runs, timed or not, include those on the perfect crystal, but not any shared ones behind its element's energy."]}}